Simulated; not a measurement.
{"formula": "K4NiF6", "space_group": "R-3c", "property": "electric field gradients and quadrupole couplings", "method": {"name": "r²SCAN+U (U = 2.4 eV on Ni)", "program": "our DFT code", "known_error": "In our tests on 74 crystals, none a known magnet or with a U, 83 quadrupole couplings lay typically 10% from the measured ones, but small ones can be far off, and in four salts with nearly degenerate d orbitals Fe's Mössbauer splittings were mostly 1.6 to 3 times too large."}, "notes": ["The gradients are for atoms at rest. Vzz is the tensor's principal value of largest size. A coupling is the size of eQVzz/h, for the isotope's tabulated quadrupole moment Q (Stone, IAEA, INDC(NDS)-0833, 2021). A site's number counts its element's sites in the structure's order.", "The gradient at Ni is less sure than the known error says. In our repeats of gradients over 0.3 × 10²¹ V/m² that passed our other checks, our DFT code's and VASP's sizes differed by over a quarter at 17 of 48 sites of Ni and 12 of 44 of Ir, against 4% of all others.", "The gradients are those of the magnetic state, whose order, uneven filling of the orbitals or slight distortion can give a site a gradient or an asymmetry that the structure's symmetry forbids. Where it makes a site's atoms differ, the largest is given. An NQR line leaves out the hyperfine field of that order, which would split it.", "The remaining notes are on the crystal's structure and ground state.", "In our tests on five chlorides and bromides, the gap in r²SCAN with a U was up to 1.5 eV too narrow. We have tested no fluoride, whose gap may be several eV too narrow.", "r²SCAN+U can choose the wrong magnetic order, or give one to a crystal that really has none."], "caution": "The crystal's structure or ground state is in some doubt; see the notes after the results.", "values": {"sites": {"K1": {"Vzz_1e21_V_per_m2": -5.47, "asymmetry": 0.0, "Vzz_axis": "along c", "isotope": "39K", "quadrupole_coupling_size_MHz": 7.98, "highest_NQR_line_MHz": 3.99}, "K2": {"Vzz_1e21_V_per_m2": -2.52, "asymmetry": 0.1, "Vzz_axis": "at 30° to its shortest bond (to F)", "isotope": "39K", "quadrupole_coupling_size_MHz": 3.68, "highest_NQR_line_MHz": 1.84}, "Ni": {"Vzz_1e21_V_per_m2": 0.061, "asymmetry": 0.0, "isotope": "61Ni", "quadrupole_coupling_size_MHz": 0.237, "highest_NQR_line_MHz": 0.119}, "F": {"Vzz_1e21_V_per_m2": 5.78, "asymmetry": 0.13}}}, "structure": {"cell": {"a": 9.967, "c": 12.504}, "sites": [["K", "6a", 0, 0, 0.25], ["K", "18e", 0.3664, 0, 0.25], ["Ni", "6b", 0, 0, 0], ["F", "36f", 0.0234, 0.177, 0.4058]], "relaxed_in": "r²SCAN+U (U = 2.4 eV on Ni)", "starting_structure": "a calculated one from the Alexandria database"}, "ground_state": {"method": "r²SCAN+U", "program": "our DFT code", "energy_above_hull_meV_per_atom": 11, "magnetic_order": "ferromagnetic", "kind_of_order_is_decided_in_this_method": false}, "notes_on_the_results": {"notes": ["The remaining notes are on the crystal's structure and ground state.", "The magnetic order is undecided, since the lowest states are too close to rank with confidence."]}, "run_times": {"this_property": ["Our DFT code, r²SCAN+U single point with electric field gradients (22 atoms, 108 k-points, spin-polarised): 28 s on 16 vCPUs (Intel Xeon)."]}}